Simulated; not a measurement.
{"formula": "SnClF", "space_group": "Pnma", "property": "Bader charges", "method": {"name": "r²SCAN+rVV10, with Bader's analysis of the density", "program": "our DFT code", "known_error": "In our tests on over 100 crystals, our DFT code's and VASP's mean charges of an element differed by 0.01 e in the median, and by about 0.3 e at most, in perchlorates, where our DFT code's match a calculation with all the electrons."}, "notes": ["A Bader charge is not an oxidation state: in a salt it's usually smaller, and in an alloy it also counts how the atoms share the space.", "Our own script averages the atoms' charges, and gives any maximum of the density on a bond between two like atoms of a non-metal or metalloid to those atoms.", "The values leave out spin–orbit coupling.", "The remaining notes are on the crystal's structure and ground state.", "The gap of a halide in r²SCAN+rVV10 is typically 25 to 35% too narrow, by our tests."], "caution": "The crystal's structure or ground state is in some doubt; see the notes after the results.", "structure": {"cell": {"a": 6.039, "b": 4.32, "c": 10.141}, "sites": [["Sn", "4c", 0.2117, 0.25, 0.0893], ["Cl", "4c", 0.3958, 0.25, 0.865], ["F", "4c", 0.3956, 0.25, 0.5224]], "relaxed_in": "r²SCAN+rVV10", "starting_structure": "a measured one from the Crystallography Open Database"}, "values": {"mean_charges_e": {"Sn": 1.49, "Cl": -0.68, "F": -0.81}, "mean_basin_volumes_Å3": {"Sn": 23.2, "Cl": 29.5, "F": 13.4}}, "ground_state": {"method": "r²SCAN+rVV10", "program": "our DFT code", "energy_above_hull_meV_per_atom": 0, "magnetic_order": "none"}, "notes_on_the_results": {"notes": ["The remaining notes are on the crystal's structure and ground state.", "Learned potentials relaxed some other structures of this formula and put them higher, and DFT didn't calculate them, so one may still be lower."]}, "run_times": {"this_property": ["Our DFT code, r²SCAN+rVV10 single point with Bader charges (12 atoms, 140 k-points): 19 s on 4 vCPUs (AMD EPYC)."]}}